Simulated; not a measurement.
{"formula": "C10H10Na2O8S2", "space_group": "P2_1/c", "property": "point defect", "of": {"defect": "Na vacancy"}, "method": {"name": "r²SCAN+rVV10 supercell at one k-point, searched from several starting structures in PBEsol, corrected for its size, and set against HSE06's band edges", "program": "VASP 6.6.1, with our DFT code for the band edges and the permittivity, and pydefect 0.10.1 for the correction"}, "notes": ["Charges from +3 to −1 were calculated, in a supercell of 128 atoms whose images lie 11.0 Å apart. There, at one mean-value k-point, away from Γ, VASP relaxed eight defect structures with PBEsol, and then, with r²SCAN+rVV10, the best at each charge that the defect held. A relaxation stops, often at its first step in the second functional, once it is predicted to gain under 4 meV more in the first or 8 meV in the second, and that gain is counted. One that runs out of steps may have up to 50 meV left. The size correction (after Kumagai and Oba) uses a static permittivity of 3.8 to 4.8 by axis.", "The remaining notes are on the crystal's structure and ground state.", "The gap in r²SCAN+rVV10 is typically 20 to 30% too narrow, by our tests."], "caution": "Some of these results are doubtful; see the notes after them.", "structure": {"cell": {"a": 11.388, "b": 5.481, "c": 10.557, "beta": 97.23}, "sites": [["Na", "4e", 0.0874, 0.0976, 0.1599], ["H", "4e", 0.1227, 0.1456, 0.8806], ["H", "4e", 0.1336, 0.5798, 0.2943], ["H", "4e", 0.3156, 0.237, 0.8662], ["H", "4e", 0.3201, 0.5635, 0.6419], ["H", "4e", 0.4674, -0.0196, 0.7919], ["C", "4e", 0.3529, 0.6298, 0.0273], ["C", "4e", 0.3865, 0.6787, 0.6076], ["C", "4e", 0.4077, 0.2232, 0.3968], ["C", "4e", 0.4385, 0.0247, 0.4802], ["C", "4e", 0.4929, 0.1326, 0.8545], ["O", "4e", 0.0922, 0.0752, 0.7979], ["O", "4e", 0.1351, 0.7354, 0.5424], ["O", "4e", 0.1745, 0.1692, 0.5173], ["O", "4e", 0.1833, 0.6077, 0.8395], ["S", "4e", 0.1994, 0.5813, 0.9792]], "relaxed_in": "r²SCAN+rVV10", "starting_structure": "a measured one from the Crystallography Open Database"}, "values": {"stable_charges": null, "transition_levels": null, "formation_energy_with_fermi_level_at_valence_band_top_eV": null, "formation_energy_with_fermi_level_in_mid_gap_eV": null}, "ground_state": {"method": "r²SCAN+rVV10", "program": "our DFT code", "energy_above_hull_meV_per_atom": 147, "magnetic_order": "none"}, "notes_on_the_results": {"notes": ["The band edges are HSE06's, by our DFT code, 3.7 eV apart. Aligned by the mean electrostatic potential, HSE06's valence-band top lies 0.34 eV below r²SCAN+rVV10's, and its conduction-band bottom 0.34 eV above r²SCAN+rVV10's, whose gap is 3.07 eV with the supercell's settings. Unless it is said below, a deep level stays put while those edges move, so its depth changes by that edge's shift.", "The defect's levels aren't settled, since at a charge of +3 a run didn't finish or didn't settle.", "The study goes on without counting those runs of the defect, so none of the numbers below is settled. That leaves no calculated state at a charge of +3, though one there may be stable. It may lie far lower, so any formation energy below may be far too high, and any charge beyond those that were calculated is a guess. As the Fermi level rises through the gap, the defect's charge goes from 0 to −1. (0/−1) lies 1.16 eV above the valence-band top and 2.59 eV below the conduction-band bottom: its hole traps itself on a single O (one with 2 H and 1 Na neighbours). That comes from the closed shell's own orbital, counted from the band edge, which avoids the self-interaction that spreads such a carrier. This level moves with that edge, so HSE06's shift is no part of its depth.", "At a charge of −1, its 5 nearest O (at first 2.29 to 2.35 Å away) move by up to 0.5 Å outwards, and its 3 nearest H (at first 2.62 to 2.72 Å away) move by up to 0.1 Å outwards and 0.2 Å inwards. At a charge of 0 the defect has the trapped hole. 94% of its orbital is on one O. The O's 2 bonds to H, of 0.97 Å, lengthen by between 0.04 and 0.19 Å, and its bond to Na, of 2.22 Å, lengthens by 0.44 Å. The O moves 0.37 Å relative to those neighbours. A bond forms between one H and one O, which close from 1.85 to 1.27 Å.", "Formation energy, not settled: 1.94 eV with the Fermi level in mid-gap (2.65 eV at the valence-band top and 0.07 eV at the conduction-band bottom), with a chemical potential, counted from the element at 0 K, of −2.27 eV for Na, in equilibrium with elemental S, solid H₂O from the Materials Project, solid Na₂SO₄ from the Materials Project and solid Na₂S·9H₂O. By these energies the crystal can't form from H₂ and O₂ at 1000 K and 1 bar (−0.71 eV for H and −1.10 eV for O), so, of the growths that its competing phases allow, the one that needs the least of those gases is taken, whether or not it is the best. These energies put the crystal 147 meV per atom above its competing phases of other formulas, so it is taken as level with them, which narrows the chemical potentials' range or fixes them.", "At a charge of 0 the defect can capture an electron from the conduction-band bottom, which frees 2.59 eV. Its luminescence isn't settled, since its levels aren't, so these numbers are only for information. The atoms then move, by 4.6 amu^½ Å in mass-weighted distance, and give 1.68 eV to phonons, so the emission peaks at 0.91 eV. Of that relaxation, 0.26 eV is the correction for the cell's size, mostly for the ions' polarisation beyond it. The motion and its forces are only those within the cell. By the forces that set off that motion, the phonons' mean energy is 179 meV, and so the Huang–Rhys factor is 9.4. That makes the band 1.29 eV wide at half its height in the cold, and 1.29 eV at 300 K. The two states' parabolas cross 0.12 eV up, which is the classical barrier to capture without light. Any error in HSE06's gap passes into these energies.", "At a charge of +3 at least one starting structure didn't settle, or rearranged the whole cell, and is left out.", "The remaining notes are on the crystal's structure and ground state.", "Its volume ends 5% smaller than in the measured structure from which it began."], "on_the_method": {"known_error": "This sort of defect wasn't checked systematically, but donors' levels deeper than 0.1 eV were 0.4 eV from measured ones on average, and anion vacancies' 0.6 eV; formation energies were 0.5 eV off for Schottky and Frenkel pairs, nearly all in halides, and a like calculation of neutral oxygen vacancies was 0.8 eV off."}}, "run_times": {"this_property": ["Our DFT code, r²SCAN single point, 2 runs (64 atoms): 9 s (16 k-points) and 17 s (72 k-points) on 16 vCPUs (AMD EPYC).", "Our DFT code, r²SCAN single point with band energies, 3 runs (64 atoms): from 10 s (36 k-points, bands at 4 k-points) to 37 s (16 k-points, bands at 67 k-points) on 16 vCPUs (AMD EPYC), summing to 62 s.", "Our DFT code, HSE06 single point with band energies (64 atoms, 8 k-points, bands at 1 k-point): 1.8 min on 32 vCPUs (Intel Xeon).", "Our DFT code, r²SCAN DFPT Γ-point phonons, permittivity and Born charges with their ground state (64 atoms, 16 k-points, further k-points of its own for the field's response): 2.8 min on 16 vCPUs (AMD EPYC).", "pydefect, finite-size charge corrections, 21 runs: 2 to 7 s each on 4 vCPUs (Intel Xeon), summing to 70 s.", "Its runs, timed or not, include those on the perfect crystal, and any on an element, but not those behind its hull of competing phases."]}}